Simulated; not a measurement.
{"formula": "NbRh4Ga5", "space_group": "P4/mmm", "property": "relaxed structure and formation energy", "method": {"name": "r²SCAN", "program": "dft", "known_error": "On alloys and other crystals with few anions or none in our tests, it missed measured formation enthalpies by 0.05 eV per atom and volumes by 1.5% on average. Its competing phases and elements may have used any of our builds. Put on one zero, their energies agreed within 0.13 meV per atom in nine of ten, but about one magnetic run in fifty ended in another state."}, "notes": ["A learned potential took the relaxation's first steps, and DFT finished it. No distortion of lower symmetry was looked for, except any that an order of spins or orbitals brings, so the crystal may be unstable against one.", "The hull is built from a list of measured and predicted phases of these elements, in the same method. Most of those were relaxed by a learned potential and then loosely by DFT, which in a few left the potential's cell as it was.", "In our tests the cohesive energies of 22 transition metals missed by 0.4 eV per atom on average, and a compound carries its elements' errors in proportion.", "The states at the Fermi level are averaged over about 0.1 eV.", "A label such as Rh1 counts that element's sites, in the structure's order.", "The formation energy is relative to bcc Nb, fcc Rh and α-Ga.", "Our list of phases has no other structure of this formula, so none was compared."], "values": {"formation_energy_eV_per_atom": -0.644, "energy_above_hull_meV_per_atom": 25, "cohesive_energy_eV_per_atom": 4.88, "band_gap_eV": 0.0, "states_at_fermi_level_per_eV_per_atom": 0.3, "unenhanced_sommerfeld_coefficient_mJ_per_K2_per_mol_of_atoms": 0.72, "density_g_per_cm3": 10.05, "volume_Å3_per_atom": 14.1, "magnetic_order": "none", "dimensions_of_bonding": 3, "is_polar": false, "nearest_neighbours_Å": {"Rh–Ga": 2.59, "Nb–Ga": 2.82}, "neighbours": {"Nb": "8 Ga at 2.82 Å and 4 Nb at 2.99 Å", "Rh1": "8 Ga (4 at 2.59 and 4 at 2.60 Å) and 5 Rh (4 at 2.99 and 1 at 3.02 Å)", "Rh2": "8 Ga (4 at 2.59 and 4 at 2.61 Å) and 6 Rh (4 at 2.99, 1 at 3.01 and 1 at 3.02 Å)", "Ga1": "8 Rh at 2.59 Å and 6 Ga (4 at 2.99 and 2 at 3.03 Å)", "Ga2": "4 Rh at 2.60 Å, 4 Nb at 2.82 Å and 5 Ga (4 at 2.99 and 1 at 3.01 Å)", "Ga3": "8 Rh (4 at 2.59 and 4 at 2.61 Å) and 6 Ga (4 at 2.99, 1 at 3.01 and 1 at 3.03 Å)"}, "shortest_distances_of_other_pairs_Å": {"Nb–Rh": 3.38}, "lowest_mixture_of_other_formulas": [{"formula": "RhGa", "space_group": "Pm-3m", "share_of_atoms": 0.7, "formation_energy_eV_per_atom": -0.727, "structure_is_from": "the Materials Project"}, {"formula": "Nb2RhGa3", "space_group": "P6_3/mmc", "share_of_atoms": 0.3, "formation_energy_eV_per_atom": -0.534, "structure_is_from": "Alexandria"}], "energy_above_that_mixture_meV_per_atom": 25}, "structure": {"cell": {"a": 2.986, "c": 15.813}, "sites": [["Nb", "1a", 0, 0, 0], ["Rh", "2g", 0, 0, 0.2137], ["Rh", "2g", 0, 0, 0.4048], ["Ga", "1d", 0.5, 0.5, 0.5], ["Ga", "2h", 0.5, 0.5, 0.1179], ["Ga", "2h", 0.5, 0.5, 0.3081]], "relaxed_in": "r²SCAN", "before_relaxation": {"source": "a calculated one from the Alexandria database", "space_group": "P4/mmm", "cell": {"a": 3.021, "c": 15.943}, "sites": [["Nb", "1a", 0, 0, 0], ["Rh", "2g", 0, 0, 0.212], ["Rh", "2g", 0, 0, 0.4041], ["Ga", "1d", 0.5, 0.5, 0.5], ["Ga", "2h", 0.5, 0.5, 0.1169], ["Ga", "2h", 0.5, 0.5, 0.3071]]}}, "notes_on_the_results": {"notes": ["No lower state came from starting with parallel or opposed spins."]}, "run_times": {"relaxation_and_ground_state": ["The learned potential PET-MAD, first guess at the structure, which DFT may not use (10 atoms): 18 s on 4 vCPUs (AMD EPYC).", "r²SCAN single point, 7 runs (10 atoms): from 8 s (288 k-points, light settings) to 21 s (288 k-points, spin-polarised, light settings) on 4 vCPUs (AMD EPYC), summing to 1.8 min.", "r²SCAN single point, 5 runs (20 atoms, 144 k-points, spin-polarised, light settings): 11 to 17 s each on 16 vCPUs (AMD EPYC), summing to 64 s.", "r²SCAN relaxation (10 atoms, 324 k-points, 6 steps): 10 s on 16 vCPUs (AMD EPYC).", "r²SCAN single point with band energies (10 atoms, 324 k-points, bands at 169 k-points): 9 s on 16 vCPUs (AMD EPYC).", "Together these used 30 vCPU-minutes."]}}